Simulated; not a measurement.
{"formula": "BaCa4Co2N4", "space_group": "P4/ncc", "property": "electronic permittivity and Born charges", "method": {"name": "HSE06 perturbation theory, with the ions held, on the structure from r²SCAN, in its magnetic order and averaged over that order's domains", "program": "dft", "known_error": "In our tests of HSE06 on 15 magnetic insulators, beside four in which it gave no value or didn't finish, the electronic permittivity was typically 6% from the measured one, and no crystal's mean error was much over 10%, except in two compounds of Eu, whose values were 20 and 51% too high."}, "notes": ["The indices and the reflectance, at normal incidence, hold well below the gap and above the vibrations, and the polarisability is by Clausius and Mossotti's relation. A single permittivity is a mean over directions, and the single index and the reflectance follow from the mean electronic permittivity. The principal indices are listed lowest first, and the birefringence is their spread.", "Tensors have x along a and y in the plane of a and b, and a Born tensor is that of the atom at its site's listed position, with a row for each direction of the field.", "The structure's stability wasn't tested in HSE06.", "The remaining notes are on the crystal's structure and ground state.", "r²SCAN can choose the wrong magnetic order, or give one to a crystal that really has none."], "caution": "Some of these results are doubtful; see the notes after them.", "values": {"electronic_permittivity": 5.94, "refractive_index": 2.44, "principal_refractive_indices": [2.408, 2.451, 2.451], "birefringence": 0.043, "reflectance_below_the_gap": 0.175, "electronic_polarisability_Å3_per_formula_unit": 31.1, "electronic_permittivity_tensor": [[6.01, 0, 0], [0, 6.01, 0], [0, 0, 5.8]], "born_charges_e": [{"site": "Ba", "mean": 2.85, "tensor": [[3.44, 0.03, 0], [-0.03, 3.44, 0], [0, 0, 1.67]]}, {"site": "Ca", "mean": 2.23, "tensor": [[1.83, 0.4, 0.06], [0.45, 2.36, 0.02], [0.13, -0.02, 2.49]]}, {"site": "Co", "mean": -0.8, "tensor": [[-2.22, -0.14, -0.62], [-0.14, -2.22, -0.62], [-0.47, -0.47, 2.04]]}, {"site": "N", "mean": -2.54, "tensor": [[-1.99, -0.1, 0.02], [-0.14, -1.7, -0.2], [0, -0.28, -3.93]]}]}, "structure": {"origin_choice": 2, "cell": {"a": 8.317, "c": 12.102}, "sites": [["Ba", "4c", 0.25, 0.25, 0.156], ["Ca", "16g", 0.0844, 0.6302, 0.0944], ["Co", "8f", 0.0931, 0.9069, 0.25], ["N", "16g", 0.069, 0.6257, 0.8951]], "relaxed_in": "r²SCAN", "starting_structure": "a measured one from the Crystallography Open Database"}, "ground_state": {"method": "r²SCAN", "program": "dft", "energy_above_hull_meV_per_atom": 0, "magnetic_order": "antiferromagnetic"}, "notes_on_the_results": {"notes": ["Where the gap without exact exchange is narrow or closed, as it is here, HSE06's electronic permittivity can be far off.", "The remaining notes are on the crystal's structure and ground state.", "Without a U, the gap in r²SCAN of a compound with moments on an open d shell can be several times too narrow."]}, "run_times": {"this_property": ["HSE06 single point (88 atoms, 8 k-points, spin-polarised): 8.5 min on 16 vCPUs (AMD EPYC).", "HSE06 DFPT permittivity and Born charges with their ground state (88 atoms, 8 k-points, further k-points of its own for the field's response, spin-polarised): 96 min on 32 vCPUs (Intel Xeon).", "Together these used 54 vCPU-hours."]}}